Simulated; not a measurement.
{"material": "Hf0.5Zr0.5O2 with Ce on 18.8% of the cation sites, stress-free", "series": ["Hf0.5Zr0.5O2 with 6 X on cation sites, in a cell of 32 formula units, stress-free: the element X changes", "Hf0.5Zr0.5O2 with n Ce on cation sites, in a cell of 32 formula units, stress-free: the number n changes", "Fluorite oxides with 6 Ce on cation sites, in a cell of 32 formula units, stress-free: the host changes"], "method": "Plane-wave PAW DFT in our DFT code, with static nuclei, in a neutral periodic cell of 32 formula units, Hf13Zr13Ce6O64. Structures were searched with the learned potential PET-MAD, which also proposed the steps, and relaxed on r²SCAN+rVV10's forces at the k-point (¼, ¼, ¼). Values in r²SCAN, PBEsol and LDA are each relaxed again in that functional, on its own lattice, and HSE06's are single points on the r²SCAN+rVV10 structures. Energies, gaps and charges are taken on four k-points that include Γ, after a search for lower electronic states, which also tries spin in the main method, and in the others if the gap is narrow. A gap is between the last filled and the first empty level there, a defect's included. The smooth cutoff is centred at 570 eV, or 510 eV in HSE06. The cell's edges are free and its angles held, but for the monoclinic phase's own. The polar phase's long axis is a, its polar and spacer layers alternate along b, and its polar axis is c. Space groups are those of the pure oxides. Each phase was tested for a plateau by relaxing its atoms further, towards 0.001 eV/Å, and then its cell if they moved, and any fall of over 0.5 meV per formula unit was kept. The cations are in one fixed quasi-random arrangement. Coordinations are Hoppe's effective ones, with their weighted bond lengths. The search for the tetragonal phase leans against forms in which Hf and Zr lose their eighth bond, and of two searches for a sevenfold phase, one that keeps it whole is preferred to one that half collapses. Two cells' levels are lined up by the mean electrostatic potential at their O atoms. There is no vibrational, surface or interface energy.", "known_errors": ["The checks against measurements give mean differences, for r²SCAN+rVV10 unless another method is named. Our marks were set beforehand. A value's is in brackets, and changes between compositions or stresses have to be within 50% of their size, with 80% going the right way.", "The polar phase's lattice constants, against measured ones of HfO2 with Ce, Y or Zr and of ZrO2: 0.6% off on 16 values (mark 1%). This met our marks.", "The HSE06 gap, against a film of Hf0.5Zr0.5O2: 6% too high on 1 value (mark 10%). This met our marks.", "The tetragonal phase's energy over the monoclinic's at 0 K, against the heats of that change in hot HfO2 and ZrO2: 28% too high on 2 values (mark 30%); the change is 98% off. This missed our marks.", "Whether the dopants with which one lab found a high remanent polarisation (Y, La, Sr, Ba, Nd, Sm and Er) favour polar over monoclinic HfO2, at 6.25%, more than those with a low one (Al, Ga, In, Mg, Co and Ni): 42 of 42 pairs go the right way. This met our marks. The order within either group wasn't tested.", "Which way HfO2's phases move with more Y, Sr, Ba, Mg or Ce, against experiment: 5 of 6 go the right way. This met our marks. The wrong one is Mg's.", "Other dopants weren't checked, nor the effects of vacancies or strain.", "VASP's r²SCAN+rVV10 differs by 6% on 23 energies (of 36 meV per formula unit on average).", "In undoped crystals, on 33 energies (of 47 meV per formula unit on average), the differences from the RPA are 6% for r²SCAN+rVV10, 33% for r²SCAN, 13% for PBEsol, 35% for LDA and 50% for HSE06.", "A doped cell's stress-free phases are searched twice, the second time harder. So a lower form may remain.", "Another quasi-random arrangement of the dopants changed 84 energies between phases by 24% on average, and 28 meV per formula unit at most."], "doubts": ["Some of these results are doubtful; see the notes after them."], "energy_over_the_polar_phase_meV_per_formula_unit": {"antipolar orthorhombic (Pbca)": {"r²SCAN+rVV10": -4.2, "r²SCAN": -0.7, "PBEsol": -1.3, "LDA": -2.5, "HSE06": 2.4, "methods_agree_on_the_sign": "no"}, "tetragonal (P4₂/nmc)": {"r²SCAN+rVV10": 5.0, "r²SCAN": 8.5, "PBEsol": 2.8, "LDA": -8.0, "HSE06": 14.0, "methods_agree_on_the_sign": "no"}}, "lowest_of_these": {"r²SCAN+rVV10": "antipolar", "r²SCAN": "antipolar or polar (within 2 meV)", "PBEsol": "antipolar or polar (within 2 meV)", "LDA": "tetragonal", "HSE06": "polar", "note": "In r²SCAN+rVV10 a cell that isn't counted as its phase lies lower still: the monoclinic start's end."}, "r²SCAN+rVV10_over_the_polar_phase_in_two_other_quasi_random_arrangements_searched_once_meV_per_formula_unit": [{"monoclinic": 3.2, "antipolar": -7.5, "tetragonal": 14.7}, {"monoclinic": -5.7, "antipolar": -6.7, "tetragonal": 12.8}], "changes": {"from": "Hf0.5Zr0.5O2, stress-free", "the antipolar orthorhombic (Pbca) phase's energy over the polar phase's, in meV per formula unit": {"r²SCAN+rVV10": 12.6, "r²SCAN": 12.3, "PBEsol": 12.7, "LDA": 13.4, "HSE06": 12.9, "methods_agree_on_the_sign": "yes"}, "the tetragonal (P4₂/nmc) phase's energy over the polar phase's, in meV per formula unit": {"r²SCAN+rVV10": -48.9, "r²SCAN": -47.9, "PBEsol": -47.7, "LDA": -47.2, "HSE06": -40.2, "methods_agree_on_the_sign": "yes"}, "the polar phase's gap, in eV": {"r²SCAN+rVV10": -2.35, "r²SCAN": -2.38, "PBEsol": -2.07, "LDA": -2.03, "HSE06": -1.93, "methods_agree_on_the_sign": "yes"}, "the polar phase's last filled and first empty levels, in eV": {"HSE06": [0.03, -1.9]}}, "phases": {"polar orthorhombic (Pca2₁)": {"search": "PET-MAD relaxed 51 starts, of which 51 kept this phase, and r²SCAN+rVV10 refined 2.", "r²SCAN+rVV10": {"a_b_c_A": [5.302, 5.128, 5.149], "volume_per_cation_site_A3": 35.0, "by_element": {"Ce": {"coordination": 6.8, "bond_A": 2.273, "bader_charge_e": 2.41}, "Hf": {"coordination": 6.7, "bond_A": 2.139, "bader_charge_e": 2.73}, "Zr": {"coordination": 6.7, "bond_A": 2.151, "bader_charge_e": 2.69}, "O": {"coordination": 3.3, "bond_A": 2.162, "bader_charge_e": -1.33}}, "mean_anion_shifts_from_fluorite_A": {"tetragonal_along_a": 0.331, "polar_along_c": 0.248, "antipolar_along_c": 0.25}, "rms_shift_from_the_pure_phase_A": 0.13}, "r²SCAN": {"a_b_c_A": [5.319, 5.139, 5.163]}, "PBEsol": {"a_b_c_A": [5.288, 5.121, 5.141]}, "LDA": {"a_b_c_A": [5.239, 5.086, 5.102]}, "gap_eV": {"r²SCAN+rVV10": 2.23, "r²SCAN": 2.2, "PBEsol": 1.96, "LDA": 2.02, "HSE06": 3.79}}, "monoclinic (P2₁/c)": {"search": "PET-MAD relaxed 51 starts, of which 51 kept this phase, and r²SCAN+rVV10 refined 2.", "not_found": "In r²SCAN+rVV10 it distorted past our own limits for counting it as that phase. It ended 0.22 Å rms from the pure monoclinic phase, with 3 atoms over 0.7 Å from its sites, and 30% of the way to the tetragonal phase. That end lies at -7.4 meV per formula unit from the polar phase."}, "antipolar orthorhombic (Pbca)": {"search": "PET-MAD relaxed 51 starts, of which 51 kept this phase, and r²SCAN+rVV10 refined 2.", "r²SCAN+rVV10": {"a_b_c_A": [5.291, 5.109, 5.146], "volume_per_cation_site_A3": 34.78, "by_element": {"Ce": {"coordination": 6.8, "bond_A": 2.272, "bader_charge_e": 2.41}, "Hf": {"coordination": 6.8, "bond_A": 2.142, "bader_charge_e": 2.73}, "Zr": {"coordination": 6.8, "bond_A": 2.156, "bader_charge_e": 2.69}, "O": {"coordination": 3.4, "bond_A": 2.164, "bader_charge_e": -1.33}}}, "r²SCAN": {"a_b_c_A": [5.301, 5.123, 5.162]}, "PBEsol": {"a_b_c_A": [5.278, 5.104, 5.139]}, "LDA": {"a_b_c_A": [5.235, 5.068, 5.098]}, "gap_eV": {"r²SCAN+rVV10": 2.35, "r²SCAN": 2.31, "PBEsol": 2.06, "LDA": 2.11, "HSE06": 3.89}, "last_filled_and_first_empty_levels'_shifts_from_the_polar_phase_eV": {"HSE06": [-0.09, 0.01]}}, "tetragonal (P4₂/nmc)": {"search": "PET-MAD relaxed 67 starts, of which 67 kept this phase, and r²SCAN+rVV10 refined 4.", "r²SCAN+rVV10": {"a_b_c_A": [5.225, 5.157, 5.158], "volume_per_cation_site_A3": 34.74, "by_element": {"Ce": {"coordination": 7.6, "bond_A": 2.311, "bader_charge_e": 2.41}, "Hf": {"coordination": 6.5, "bond_A": 2.124, "bader_charge_e": 2.73}, "Zr": {"coordination": 6.9, "bond_A": 2.168, "bader_charge_e": 2.7}, "O": {"coordination": 3.4, "bond_A": 2.17, "bader_charge_e": -1.33}}, "rms_shift_from_the_pure_phase_A": 0.31, "share_of_Hf_and_Zr_with_eight_bonds_of_those_that_vacancies_allow": 0.31}, "r²SCAN": {"a_b_c_A": [5.246, 5.168, 5.168]}, "PBEsol": {"a_b_c_A": [5.211, 5.147, 5.148]}, "LDA": {"a_b_c_A": [5.158, 5.106, 5.107]}, "gap_eV": {"r²SCAN+rVV10": 2.31, "r²SCAN": 2.28, "PBEsol": 2.05, "LDA": 2.13, "HSE06": 3.81}, "last_filled_and_first_empty_levels'_shifts_from_the_polar_phase_eV": {"HSE06": [-0.08, -0.06]}}, "non-polar orthorhombic (Pbcn)": {"search": "PET-MAD relaxed 27 starts, of which 0 kept this phase, and r²SCAN+rVV10 refined 2.", "not_found": "In r²SCAN+rVV10 it relaxed to a structure nearer to the tetragonal phase. It ended 0.31 Å rms from the pure tetragonal phase, with 0 atoms over 0.7 Å from its sites, and 9% of the way to the polar phase. That end lies at +5.0 meV per formula unit from the polar phase."}}, "r²SCAN+rVV10_structure_of_the_polar_phase": {"cell_A": [[10.604, 0.0, 0.0], [0.0, 10.256, 0.0], [0.0, 0.0, 10.298]], "fractional_positions": {"Ce": "0.0113 0.0007 0.0031; 0.2391 0.5007 0.2568; 0.4896 0.2433 0.2474; 0.5044 0.5034 0.5114; 0.4913 0.7537 0.7588; 0.7405 0.5055 0.2528", "Hf": "0.0147 0.0092 0.4980; 0.9829 0.2439 0.7481; 0.0118 0.5120 0.5032; 0.9867 0.7414 0.2514; 0.2600 0.2391 0.5008; 0.2632 0.7498 0.5013; 0.4840 0.2387 0.7512; 0.5133 0.5076 0.9944; 0.4873 0.7444 0.2490; 0.7347 0.0130 0.7457; 0.7657 0.2421 0.9944; 0.7673 0.2376 0.4989; 0.7651 0.7380 0.9976", "Zr": "0.9842 0.2427 0.2501; 0.0150 0.5085 0.9951; 0.9842 0.7427 0.7460; 0.2373 0.0075 0.2509; 0.2308 0.0124 0.7461; 0.2635 0.2387 0.9910; 0.2309 0.5103 0.7489; 0.2644 0.7395 0.0056; 0.5185 0.0089 0.0015; 0.5141 0.0093 0.4968; 0.7389 0.0045 0.2500; 0.7396 0.5040 0.7526; 0.7654 0.7467 0.5012", "O": "0.1371 0.1448 0.1277; 0.1132 0.1448 0.3765; 0.1304 0.1472 0.6241; 0.1173 0.1492 0.8688; 0.0600 0.4058 0.1703; 0.1602 0.4004 0.4379; 0.0649 0.4109 0.6800; 0.1805 0.4083 0.9240; 0.1294 0.6487 0.1238; 0.1123 0.6478 0.3810; 0.1320 0.6463 0.6239; 0.1136 0.6422 0.8729; 0.0751 0.9054 0.1906; 0.1818 0.9144 0.4338; 0.0639 0.9117 0.6754; 0.1853 0.9024 0.9190; 0.3798 0.0968 0.1177; 0.3626 0.1076 0.3778; 0.3833 0.1152 0.6211; 0.3663 0.1059 0.8685; 0.3174 0.3385 0.1557; 0.3941 0.3570 0.4039; 0.3245 0.3509 0.6649; 0.4310 0.3408 0.9210; 0.3922 0.6126 0.1226; 0.3641 0.6257 0.3768; 0.3707 0.6160 0.6298; 0.3624 0.6048 0.8801; 0.3178 0.8393 0.1844; 0.4328 0.8473 0.4279; 0.3162 0.8547 0.6698; 0.4280 0.8442 0.9436; 0.6435 0.1347 0.1172; 0.6214 0.1337 0.3773; 0.6354 0.1517 0.6255; 0.6140 0.1413 0.8727; 0.5643 0.4167 0.1636; 0.6573 0.3834 0.4207; 0.5717 0.4063 0.6946; 0.6825 0.4056 0.9306; 0.6318 0.6558 0.1223; 0.6182 0.6501 0.3766; 0.6436 0.6388 0.6278; 0.6214 0.6345 0.8799; 0.5701 0.9115 0.1805; 0.6834 0.9072 0.4256; 0.5714 0.9233 0.6700; 0.6765 0.8991 0.9138; 0.8833 0.1116 0.1294; 0.8675 0.1096 0.3762; 0.8843 0.1081 0.6227; 0.8588 0.1133 0.8680; 0.8178 0.3347 0.1658; 0.9136 0.3564 0.4158; 0.8206 0.3432 0.6684; 0.9301 0.3425 0.9198; 0.8894 0.6152 0.1210; 0.8721 0.6178 0.3811; 0.8857 0.6087 0.6277; 0.8651 0.6036 0.8760; 0.8264 0.8484 0.1651; 0.9306 0.8498 0.4218; 0.8165 0.8464 0.6741; 0.9252 0.8335 0.9170"}}, "notes_on_the_results": {"doubts": ["The cell that is listed as tetragonal is so only on average. It has distorted with the cell's own period, and only 31% of the Hf and Zr that could have eight bonds keep them. An undistorted tetragonal phase would lie higher."]}, "run_times": ["one phase's search with PET-MAD, and its r²SCAN+rVV10 relaxations in our DFT code, 15 runs (96 atoms): 235 to 714 s each on 4 vCPUs (AMD EPYC).", "one phase's search with PET-MAD, and its r²SCAN+rVV10 relaxations in our DFT code, 5 runs (96 atoms): 171 to 503 s each on 8 vCPUs (AMD EPYC, Intel Xeon).", "tighter r²SCAN+rVV10 relaxations of the phases in our DFT code, 11 runs (96 atoms): 55 to 131 s each on 8 vCPUs (AMD EPYC, Intel Xeon).", "r²SCAN+rVV10 single points in our DFT code, with a search for lower electronic states and Bader charges (96 atoms): 785 s on 16 vCPUs (AMD EPYC).", "the phases, bands and saddle relaxed again in r²SCAN, in our DFT code, with steps from PET-MAD (96 atoms): 1,295 s on 8 vCPUs (AMD EPYC).", "tighter r²SCAN relaxations of the phases in our DFT code (96 atoms): 286 s on 8 vCPUs (AMD EPYC).", "r²SCAN single points in our DFT code, with a search for lower electronic states (96 atoms): 306 s on 16 vCPUs (AMD EPYC).", "the phases, bands and saddle relaxed again in PBEsol, in our DFT code, with steps from PET-MAD (96 atoms): 1,155 s on 8 vCPUs (AMD EPYC).", "tighter PBEsol relaxations of the phases in our DFT code (96 atoms): 193 s on 8 vCPUs (AMD EPYC).", "PBEsol single points in our DFT code, with a search for lower electronic states (96 atoms): 241 s on 16 vCPUs (AMD EPYC).", "the phases, bands and saddle relaxed again in LDA, in our DFT code, with steps from PET-MAD (96 atoms): 1,620 s on 8 vCPUs (AMD EPYC).", "tighter LDA relaxations of the phases in our DFT code (96 atoms): 292 s on 8 vCPUs (AMD EPYC).", "LDA single points in our DFT code, with a search for lower electronic states (96 atoms): 185 s on 16 vCPUs (AMD EPYC).", "HSE06 single points in our DFT code, with a search for lower electronic states (96 atoms): 98 s on one H200.", "r²SCAN+rVV10 single points in our DFT code, with a search for lower electronic states, 2 runs (96 atoms): 190 to 199 s each on 8 vCPUs (AMD EPYC)."]}